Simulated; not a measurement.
{"formula": "P4N4Br8", "space_group": "P4_2/n", "property": "Bader charges", "method": {"name": "r²SCAN+rVV10, with Bader's analysis of the density", "program": "our DFT code", "known_error": "In our tests on over 100 crystals, our DFT code's and VASP's mean charges of an element differed by 0.01 e in the median, and by about 0.3 e at most, in perchlorates, where our DFT code's match a calculation with all the electrons."}, "notes": ["A Bader charge is not an oxidation state: in a salt it's usually smaller, and in an alloy it also counts how the atoms share the space.", "Our own script averages the atoms' charges, and gives any maximum of the density on a bond between two like atoms of a non-metal or metalloid to those atoms.", "The remaining notes are on the crystal's structure and ground state.", "In a crystal of molecules, the gap in r²SCAN+rVV10 was typically 35 to 45% narrower than by G₀W₀ in our tests."], "values": {"mean_charges_e": {"P": 2.75, "N": -2.12, "Br": -0.31}, "mean_basin_volumes_Å3": {"P": 6.6, "N": 18.7, "Br": 35.5}}, "structure": {"origin_choice": 2, "cell": {"a": 11.167, "c": 6.183}, "sites": [["P", "8g", 0.0801, 0.2043, 0.1921], ["N", "8g", 0.1168, 0.3403, 0.1673], ["Br", "8g", 0.0548, 0.14, 0.862], ["Br", "8g", 0.0985, 0.8078, 0.6632]], "relaxed_in": "r²SCAN+rVV10", "starting_structure": "a measured one from the Crystallography Open Database"}, "ground_state": {"method": "r²SCAN+rVV10", "program": "our DFT code", "energy_above_hull_meV_per_atom": 0, "magnetic_order": "none"}, "run_times": {"this_property": ["Our DFT code, r²SCAN+rVV10 single point with Bader charges (32 atoms, 54 k-points): 20 s on 16 vCPUs (AMD EPYC)."]}}